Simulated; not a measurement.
{"formula": "Li2SrGeS4", "space_group": "I-42m", "property": "infrared spectrum", "method": {"name": "r²SCAN, from the harmonic vibrations at Γ and the Born charges", "program": "dft", "known_error": "In our tests of r²SCAN on 200 measured infrared and Raman lines of 41 crystals, half of the frequencies were within 1.6% and nine in ten within 7%, soft ones worst, but no intensity was compared with a measurement."}, "notes": ["By symmetry, the optical modes are 2A1 + 2B1, seen in Raman spectra alone; 4B2 + 6E, seen in both Raman and infrared spectra; and A2, seen in neither.", "Only a few kinds of bond are examined in naming a mode's motion, so it may also stretch others.", "The lines are at their harmonic, transverse frequencies. Stability away from Γ wasn't calculated. Intensities are areas, averaged over directions and for a mole of the formula as it's written. A relative one has the largest as 100, and is null where symmetry forbids the line. Brackets give the direction of the field that is absorbed. Only the main shares of the kinetic energy are given.", "The remaining notes are on the crystal's structure and ground state.", "The gap in r²SCAN is typically 20 to 30% too narrow, by our tests."], "values": {"infrared_active_lines": 10, "strongest_line_cm-1": 368, "its_intensity_km_per_mol": 1390, "total_intensity_km_per_mol": 2866, "highest_polar_longitudinal_frequency_cm-1": 450, "lines": [{"frequency_cm-1": 107, "symmetry": "E (⊥ c)", "relative_intensity": 6, "raman_active": true, "kinetic_energy": "Sr 59%, S 28%"}, {"frequency_cm-1": 114, "symmetry": "B2 (∥ c)", "relative_intensity": 6, "raman_active": true, "kinetic_energy": "Sr 68%, Ge 17%"}, {"frequency_cm-1": 160, "symmetry": "E (⊥ c)", "relative_intensity": 8, "raman_active": true, "kinetic_energy": "S 80%", "motion": "turns GeS₄ groups"}, {"frequency_cm-1": 191, "symmetry": "A2", "relative_intensity": null, "raman_active": false, "kinetic_energy": "S 100%", "motion": "turns GeS₄ groups"}, {"frequency_cm-1": 193, "symmetry": "E (⊥ c)", "relative_intensity": 9, "raman_active": true, "kinetic_energy": "S 60%, Ge 28%", "motion": "bends GeS₄ groups"}, {"frequency_cm-1": 193, "symmetry": "A1", "relative_intensity": null, "raman_active": true, "kinetic_energy": "S 100%", "motion": "bends GeS₄ groups"}, {"frequency_cm-1": 207, "symmetry": "B2 (∥ c)", "relative_intensity": 28, "raman_active": true, "kinetic_energy": "Li 71%, S 27%"}, {"frequency_cm-1": 219, "symmetry": "B1", "relative_intensity": null, "raman_active": true, "kinetic_energy": "S 81%, Li 19%", "motion": "bends GeS₄ groups"}, {"frequency_cm-1": 229, "symmetry": "B2 (∥ c)", "relative_intensity": 5, "raman_active": true, "kinetic_energy": "S 44%, Ge 31%, Li 23%", "motion": "bends GeS₄ groups"}, {"frequency_cm-1": 256, "symmetry": "B1", "relative_intensity": null, "raman_active": true, "kinetic_energy": "Li 81%, S 19%"}, {"frequency_cm-1": 354, "symmetry": "E (⊥ c)", "relative_intensity": 3, "raman_active": true, "kinetic_energy": "Li 96%"}, {"frequency_cm-1": 367, "symmetry": "A1", "relative_intensity": null, "raman_active": true, "kinetic_energy": "S 100%", "motion": "stretches Ge–S symmetrically"}, {"frequency_cm-1": 368, "symmetry": "E (⊥ c)", "relative_intensity": 100, "raman_active": true, "kinetic_energy": "Li 81%, S 17%"}, {"frequency_cm-1": 394, "symmetry": "B2 (∥ c)", "relative_intensity": 17, "raman_active": true, "kinetic_energy": "S 72%, Ge 27%", "motion": "stretches Ge–S antisymmetrically"}, {"frequency_cm-1": 396, "symmetry": "E (⊥ c)", "relative_intensity": 25, "raman_active": true, "kinetic_energy": "S 69%, Ge 28%", "motion": "stretches Ge–S antisymmetrically"}]}, "structure": {"cell": {"a": 6.56, "c": 7.822}, "sites": [["Li", "4d", 0, 0.5, 0.25], ["Sr", "2a", 0, 0, 0], ["Ge", "2b", 0, 0, 0.5], ["S", "8i", 0.1959, 0.1959, 0.3379]], "relaxed_in": "r²SCAN", "starting_structure": "a measured one from the Crystallography Open Database"}, "ground_state": {"method": "r²SCAN", "program": "dft", "energy_above_hull_meV_per_atom": 0, "magnetic_order": "none"}, "notes_on_the_results": {"notes": ["The Born charges, as means over directions and each element's atoms, are 1.06 for Li, 2.55 for Sr, 2.82 for Ge and −1.87 for S. A line's dipole needn't follow from the mean Born charges, since their principal values run from −2.30 to −1.55 for S."]}, "run_times": {"this_property": ["r²SCAN DFPT Γ-point phonons, permittivity and Born charges with their ground state (8 atoms, 5×5×5 k-mesh, further k-points of its own for the field's response): 18 s on 16 vCPUs (AMD EPYC)."]}}